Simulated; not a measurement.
{"subject": "A step of wet etching: the Ge–Sn bond of GeH₂(OH)–SnH₃, attacked in water by water, with 3 further water molecules", "context": "The cluster is a free molecule that stands for one site of GeSn, with no lattice to hold it. The etchant is met in rinses and every aqueous bath. Clusters and etchants are crossed systematically, so this needn't be a workable etch, and one step's rate isn't a film's etch rate.", "cluster_smiles": "[OH][GeH2:1][SnH3:2]", "etchant_smiles": "[OH2:3]", "numbered_atoms": "1 is the centre, 2 leaves it, and 3 or an atom like it attacks. Protons on N, O, S and halogens are free to move, so the names are of the starting forms.", "total_charge": 0, "method": {"search": "A learned potential (OrbMol-v2), with a correction for the solvent that we fitted to DFT, searched at random for the complexes, intermediates and saddles, with protons passing directly or by way of the other molecules. It kept only paths on which the named etchant breaks the named bond, though a water may bind the centre too, and which leave the cluster's other bonds whole. So an attack by another of the molecules, on another bond or on a capping group may be faster. Most of that search ran on a quicker network that we taught to copy the potential, which then refined the lowest. All structures are closed shells, so no path by way of radicals, or of the solid's own electrons and holes, was searched.", "structures_and_vibrations": "B3LYP-D4 in PySCF, in a C-PCM continuum of water with SMD's radii (but at least 2 Å for metals), then converged the lowest candidates, followed each saddle downhill to both its ends by relaxations in short steps, and gave the vibrations, by differences of its forces. Its basis is def2-SVP on H to F, and def2-TZVP on heavier atoms without the main groups' f functions, with diffuse functions on N, chalcogens and halogens. Every structure, vibration and energy here is from DFT or beyond. ", "energies": "Final energies are single points by PySCF, in the def2-TZVPD basis with density fitting, in SMD's continuum of water at 25 °C, with SMD18's radii for Br and I and at least 2 Å for each metal. Elements past Kr have def2's scalar-relativistic core potentials, and there is no other relativity, no spin–orbit coupling and no counterpoise correction. The second continuum is C-PCM, with 1.2 times the van der Waals radii (1.32 Å for H, and at least 2.4 Å for metals) and no surface tensions. The values in a vacuum are on the same structures. There most ions with two or more negative charges don't bind their last electrons, which only the basis holds in. CCSD(T) is a composite estimate of its basis limit in a vacuum, with ωB97M-V's solvation energy added: Hartree–Fock in quadruple zeta, MP2's correlation extrapolated from triple and quadruple zeta (both by PySCF), and Psi4's DLPNO-CCSD(T) less its local MP2 in triple zeta, with its normal cut-offs, but for a tight one on pairs and looser ones on triples. The bases are jun-cc-pV(n+d)Z for H, B to F and Al to Cl, cc-pwCVnZ for the d block, and aug-cc-pwCVnZ less its highest diffuse shell for the heavier p block, with core potentials from Cu on. The d block's outer cores and the heavier p block's d shells are correlated, and other cores are frozen. On 14 small reactions of ours, the local approximation was 0.014 eV (0.6% of their mean size) from canonical CCSD(T) on average, and at most 0.04 eV (3%), and bound every complex a little too weakly.", "charges_and_bond_orders": "Charges, Wiberg's bond orders (both in intrinsic atomic orbitals) and frontier levels are ωB97M-V's in SMD. Atoms are numbered by their lines in that point's own structure, and angles are in degrees.", "free_energies": "A free energy adds to each method's energy the zero-point and thermal terms of a rigid rotor and harmonic oscillator, with Grimme's free-rotor entropy for soft modes, at 1 mol/L. Each state is the lowest arrangement that was found for it, with no symmetry number or entropy of conformers, so values are for one bond. Changes of conformer and of hydrogen bonds, the moves of protons away from an intermediate's centre or within the reactants' and products' complexes, and a metal's uptake of water are all taken to be fast.", "barriers_and_rates": "The barrier is the largest rise in free energy along the path, from the separate reactants, their complex, or any intermediate that is reached before that rise's top. B3LYP-D4, with estimated thermal terms, judges which minima off the path are so reached. But where such a minimum seemed deep enough to raise the barrier, and its way in lay within about 30 kJ/mol of that top, ωB97M-V at 25 °C settles it for all methods. Every method's barrier is along the path that is lowest by ωB97M-V, which needn't be its own lowest. Rates are Eyring's, with no tunnelling or recrossing. The continuum is that of pure water at 25 °C at every temperature, which is a rough stand-in for a hot or concentrated bath, and its own entropy is counted in the energy. Bringing molecules together costs a gas's entropy here, so a barrier from the separate reactants probably grows too fast with temperature, by roughly 15 kJ/mol in 100 K, and these rates give no reliable activation energy."}, "known_errors": "These calculations missed their check against measurements, in every method. On 31 measured rates of molecules in water, ωB97M-V's barriers are 13 kJ/mol (17%) off on average, which is over a hundredfold in rate. It orders 49 of 53 clearly different pairs of molecules' rates rightly, but its differences are about as far off as the measured ones are large. Against 19 etch rates of Si, Ge and their compounds, each taken as one site's barrier, it's 27 kJ/mol (30%) off, and orders only 16 of 21 clear pairs rightly, so it doesn't predict selectivities. Its 22 activation energies are 30 kJ/mol (51%) too low on average. No molecule tested an oxidation, fluoride's attack on Si, or any bond of Si or Ge but Si–O, and nothing tested HfO₂, ZrO₂, a low-k film or any III–V compound but AlN. In our own tests, three new searches in place of the one, with an earlier and less thorough way of following them up, moved 102 barriers by 4 kJ/mol (6%) on average, 13 of them by over 10, and by at most 26. Converging and vibrating the structures again in a triple-zeta basis on every atom moved 21 smaller cases' barriers by 1.2 kJ/mol (1.4%) on average, and by at most 4. The forces leave out the grid's response. Adding it, on a finer grid, moved 34 structures' free energies by 0.3 kJ/mol on average (0.4% of a typical barrier), and by at most 3.", "separate_reactants": {"about": "The zero of every level is the cluster alone at 1 mol/L, and the etchant together with its waters at 13.8 mol/L, which is pure water's 55.3 shared among such clusters, each in the continuum.", "cluster": {"centre": "Ge2", "centre's_charge": 0.6, "centre's_neighbours": [{"atoms": "Ge2–Sn3", "group": "SnH₃, which leaves", "length_ang": 2.619, "bond_order": 0.94, "charge": 0.57}, {"atoms": "Ge2–O1", "group": "OH", "length_ang": 1.839, "bond_order": 0.73, "charge": -0.9, "hydrogen_bonds_accepted": 0, "angle_from_the_leaving_atom": 110}, {"atoms": "Ge2–H5", "group": "H", "length_ang": 1.547, "bond_order": 0.93, "charge": -0.11, "angle_from_the_leaving_atom": 113}, {"atoms": "Ge2–H6", "group": "H", "length_ang": 1.54, "bond_order": 0.95, "charge": -0.1, "angle_from_the_leaving_atom": 115}], "highest_filled_eV": -9.3, "lowest_empty_eV": 0.994}, "etchant_with_its_waters": {"molecules": "4 H₂O", "highest_filled_eV": -11.552}}, "mechanism": "direct: no adduct of the new group was found to lie on the path", "lowest_path_found": [{"point": "the reactants' complex", "molecules": "GeSnH₆O + 4 H₂O", "free_energy_at_25_C_kJ_per_mol": {"ωB97M-V": 16.5, "PBE0-D3(BJ)": 10.9, "r²SCAN-D4": 12.6, "LC-ωPBE-D3(BJ)": 14.9, "ωB97M-V in C-PCM": 18.6}, "energy_without_thermal_terms_by_ωB97M-V_kJ_per_mol": -30.8, "centre": "Ge2", "centre's_charge": 0.59, "centre's_neighbours": [{"atoms": "Ge2–Sn3", "group": "SnH₃, which leaves", "length_ang": 2.619, "bond_order": 0.94, "charge": 0.56}, {"atoms": "Ge2–O1", "group": "OH", "length_ang": 1.835, "bond_order": 0.73, "charge": -0.86, "hydrogen_bonds_accepted": 1, "angle_from_the_leaving_atom": 110}, {"atoms": "Ge2–H9", "group": "H", "length_ang": 1.541, "bond_order": 0.95, "charge": -0.09, "angle_from_the_leaving_atom": 114}, {"atoms": "Ge2–H10", "group": "H", "length_ang": 1.546, "bond_order": 0.93, "charge": -0.1, "angle_from_the_leaving_atom": 113}], "imaginary_modes_counted_as_real_per_cm": ["29i"]}, {"point": "saddle 1", "what": "Between the two ends of its descents, Ge2–O5 forms and Ge2–Sn3 breaks.", "unstable_mode_per_cm": "38i", "that_mode_mostly_changes": ["Ge2–Sn3"], "free_energy_at_25_C_kJ_per_mol": {"ωB97M-V": 120.2, "PBE0-D3(BJ)": 115.6, "r²SCAN-D4": 108.8, "LC-ωPBE-D3(BJ)": 132.6, "ωB97M-V in C-PCM": 123.9}, "energy_without_thermal_terms_by_ωB97M-V_kJ_per_mol": 84.4, "centre": "Ge2", "centre's_charge": 1.19, "centre's_neighbours": [{"atoms": "Ge2–Sn3", "group": "SnH₃, which leaves", "length_ang": 4.01, "bond_order": 0.05, "charge": -0.22}, {"atoms": "Ge2–O1", "group": "OH", "length_ang": 1.805, "bond_order": 0.74, "charge": -0.85, "hydrogen_bonds_accepted": 1, "angle_from_the_leaving_atom": 63}, {"atoms": "Ge2–O5", "group": "OH₂", "length_ang": 1.869, "bond_order": 0.62, "charge": -0.69, "hydrogen_bonds_accepted": 0, "angle_from_the_leaving_atom": 163}, {"atoms": "Ge2–H9", "group": "H", "length_ang": 1.523, "bond_order": 0.93, "charge": -0.07, "angle_from_the_leaving_atom": 84}, {"atoms": "Ge2–H10", "group": "H", "length_ang": 1.524, "bond_order": 0.92, "charge": -0.08, "angle_from_the_leaving_atom": 85}]}, {"point": "intermediate 1", "what": "an intermediate with the bond broken and a new group on the centre", "molecules": "GeH₅O₂⁺ + SnH₃⁻ + 3 H₂O", "free_energy_at_25_C_kJ_per_mol": {"ωB97M-V": 112.4, "PBE0-D3(BJ)": 103.0, "r²SCAN-D4": 96.3, "LC-ωPBE-D3(BJ)": 125.4, "ωB97M-V in C-PCM": 123.6}, "energy_without_thermal_terms_by_ωB97M-V_kJ_per_mol": 64.5, "centre": "Ge2", "centre's_charge": 1.19, "centre's_neighbours": [{"atoms": "Ge2–Sn3", "group": "SnH₃, which leaves", "length_ang": 4.321, "bond_order": 0, "charge": -0.16}, {"atoms": "Ge2–O1", "group": "OH", "length_ang": 1.794, "bond_order": 0.79, "charge": -0.83, "hydrogen_bonds_accepted": 1, "angle_from_the_leaving_atom": 54}, {"atoms": "Ge2–O6", "group": "OH₂", "length_ang": 1.876, "bond_order": 0.6, "charge": -0.71, "hydrogen_bonds_accepted": 0, "angle_from_the_leaving_atom": 69}, {"atoms": "Ge2–H9", "group": "H", "length_ang": 1.524, "bond_order": 0.93, "charge": -0.07, "angle_from_the_leaving_atom": 84}, {"atoms": "Ge2–H10", "group": "H", "length_ang": 1.52, "bond_order": 0.94, "charge": -0.07, "angle_from_the_leaving_atom": 154}]}, {"point": "saddle 2", "what": "Between the two ends of its descents, H20 moves from O7 to Sn3.", "unstable_mode_per_cm": "1321i", "that_mode_mostly_changes": ["O7–H20", "Sn3–H20"], "free_energy_at_25_C_kJ_per_mol": {"ωB97M-V": 118.5, "PBE0-D3(BJ)": 110.9, "r²SCAN-D4": 99.7, "LC-ωPBE-D3(BJ)": 124.6, "ωB97M-V in C-PCM": 122.3}, "energy_without_thermal_terms_by_ωB97M-V_kJ_per_mol": 83.5, "centre": "Ge2", "centre's_charge": 1.17, "centre's_neighbours": [{"atoms": "Ge2–Sn3", "group": "SnH₄, which leaves", "length_ang": 4.272, "bond_order": 0, "charge": 0.13}, {"atoms": "Ge2–O1", "group": "OH", "length_ang": 1.797, "bond_order": 0.78, "charge": -0.86, "hydrogen_bonds_accepted": 1, "angle_from_the_leaving_atom": 74}, {"atoms": "Ge2–O7", "group": "OH", "length_ang": 1.856, "bond_order": 0.65, "charge": -0.76, "hydrogen_bonds_accepted": 1, "angle_from_the_leaving_atom": 45}, {"atoms": "Ge2–H9", "group": "H", "length_ang": 1.524, "bond_order": 0.94, "charge": -0.08, "angle_from_the_leaving_atom": 147}, {"atoms": "Ge2–H10", "group": "H", "length_ang": 1.525, "bond_order": 0.93, "charge": -0.08, "angle_from_the_leaving_atom": 87}], "other_changing_bonds": [{"atoms": "Sn3–H20", "length_ang": 1.985, "bond_order": 0.57}, {"atoms": "O7–H20", "length_ang": 1.259, "bond_order": 0.36}]}, {"point": "the products' complex", "molecules": "GeH₄O₂ + SnH₄ + 3 H₂O", "free_energy_at_25_C_kJ_per_mol": {"ωB97M-V": 24.8, "PBE0-D3(BJ)": 33.4, "r²SCAN-D4": 26.1, "LC-ωPBE-D3(BJ)": 24.1, "ωB97M-V in C-PCM": 29.3}, "energy_without_thermal_terms_by_ωB97M-V_kJ_per_mol": -11.0, "centre": "Ge2", "centre's_charge": 1.18, "centre's_neighbours": [{"atoms": "Ge2–Sn3", "group": "SnH₄, which leaves", "length_ang": 4.795, "bond_order": 0, "charge": 0.64}, {"atoms": "Ge2–O1", "group": "OH", "length_ang": 1.823, "bond_order": 0.71, "charge": -0.84, "hydrogen_bonds_accepted": 1}, {"atoms": "Ge2–O7", "group": "OH", "length_ang": 1.792, "bond_order": 0.8, "charge": -0.91, "hydrogen_bonds_accepted": 0}, {"atoms": "Ge2–H9", "group": "H", "length_ang": 1.53, "bond_order": 0.91, "charge": -0.11}, {"atoms": "Ge2–H10", "group": "H", "length_ang": 1.53, "bond_order": 0.92, "charge": -0.11}]}], "barrier": {"at_25_C_kJ_per_mol": {"ωB97M-V": 120.2, "PBE0-D3(BJ)": 115.6, "r²SCAN-D4": 108.8, "LC-ωPBE-D3(BJ)": 132.6, "ωB97M-V in C-PCM": 123.9}, "range_over_the_methods_kJ_per_mol": 23.8, "that_range_as_percent_of_ωB97M-V's_barrier": 20, "by_ωB97M-V_it_runs": "from the separate reactants to saddle 1", "its_parts_by_ωB97M-V_kJ_per_mol": {"energy_in_a_vacuum": 181.1, "the_continuum": -96.7, "zero_point_energy": -2.8, "thermal_enthalpy": 0.6, "minus_T_times_entropy": 38.0}, "the_same_rise_by_the_structures'_B3LYP-D4_kJ_per_mol": 118.7}, "rates": [{"celsius": 25, "barrier_by_ωB97M-V_kJ_per_mol": 120.2, "log10_of_the_rate_per_second_in_pure_water": {"ωB97M-V": -8.3, "PBE0-D3(BJ)": -7.5, "r²SCAN-D4": -6.3, "LC-ωPBE-D3(BJ)": -10.4, "ωB97M-V in C-PCM": -8.9}}, {"celsius": 80, "barrier_by_ωB97M-V_kJ_per_mol": 128.4, "log10_of_the_rate_per_second_in_pure_water": {"ωB97M-V": -6.1, "PBE0-D3(BJ)": -5.5, "r²SCAN-D4": -4.4, "LC-ωPBE-D3(BJ)": -8.0, "ωB97M-V in C-PCM": -6.8}}, {"celsius": 160, "barrier_by_ωB97M-V_kJ_per_mol": 140.6, "log10_of_the_rate_per_second_in_pure_water": {"ωB97M-V": -4.0, "PBE0-D3(BJ)": -3.5, "r²SCAN-D4": -2.6, "LC-ωPBE-D3(BJ)": -5.5, "ωB97M-V in C-PCM": -4.7}}], "another_path": {"mechanism": "direct: no adduct of the new group was found to lie on the path", "points": ["the reactants' complex", {"point": "saddle 3", "what": "Between the two ends of its descents, Ge2–O5 forms, Ge2–Sn3 breaks and H16 moves from O5 to O7.", "unstable_mode_per_cm": "75i", "that_mode_mostly_changes": ["Ge2–Sn3", "O5–H16"], "free_energy_at_25_C_kJ_per_mol": {"ωB97M-V": 121.7, "PBE0-D3(BJ)": 111.4, "r²SCAN-D4": 104.2, "LC-ωPBE-D3(BJ)": 131.0, "ωB97M-V in C-PCM": 117.7}, "energy_without_thermal_terms_by_ωB97M-V_kJ_per_mol": 83.5, "centre": "Ge2", "centre's_charge": 1.02, "centre's_neighbours": [{"atoms": "Ge2–Sn3", "group": "SnH₃, which leaves", "length_ang": 3.189, "bond_order": 0.4, "charge": -0.05}, {"atoms": "Ge2–O1", "group": "OH", "length_ang": 1.833, "bond_order": 0.7, "charge": -0.84, "hydrogen_bonds_accepted": 1, "angle_from_the_leaving_atom": 87}, {"atoms": "Ge2–O5", "group": "OH", "length_ang": 1.91, "bond_order": 0.56, "charge": -0.82, "hydrogen_bonds_accepted": 1, "angle_from_the_leaving_atom": 177}, {"atoms": "Ge2–H9", "group": "H", "length_ang": 1.526, "bond_order": 0.9, "charge": -0.1, "angle_from_the_leaving_atom": 83}, {"atoms": "Ge2–H10", "group": "H", "length_ang": 1.527, "bond_order": 0.91, "charge": -0.09, "angle_from_the_leaving_atom": 84}], "other_changing_bonds": [{"atoms": "O5–H16", "length_ang": 1.399, "bond_order": 0.27}, {"atoms": "O7–H16", "length_ang": 1.076, "bond_order": 0.57}], "other_imaginary_modes_counted_as_real_per_cm": ["77i"]}, {"point": "intermediate 2", "what": "an intermediate with the bond broken and a new group on the centre", "molecules": "GeH₄O₂ + SnH₃⁻ + H₃O⁺ + 2 H₂O", "free_energy_at_25_C_kJ_per_mol": {"ωB97M-V": 107.3, "PBE0-D3(BJ)": 94.0, "r²SCAN-D4": 84.5, "LC-ωPBE-D3(BJ)": 122.2, "ωB97M-V in C-PCM": 114.7}, "energy_without_thermal_terms_by_ωB97M-V_kJ_per_mol": 56.2, "centre": "Ge2", "centre's_charge": 1.17, "centre's_neighbours": [{"atoms": "Ge2–Sn3", "group": "SnH₃, which leaves", "length_ang": 4.52, "bond_order": 0, "charge": -0.09}, {"atoms": "Ge2–O1", "group": "OH", "length_ang": 1.814, "bond_order": 0.74, "charge": -0.84, "hydrogen_bonds_accepted": 1, "angle_from_the_leaving_atom": 67}, {"atoms": "Ge2–O5", "group": "OH", "length_ang": 1.826, "bond_order": 0.71, "charge": -0.82, "hydrogen_bonds_accepted": 1, "angle_from_the_leaving_atom": 64}, {"atoms": "Ge2–H9", "group": "H", "length_ang": 1.528, "bond_order": 0.92, "charge": -0.09, "angle_from_the_leaving_atom": 76}, {"atoms": "Ge2–H10", "group": "H", "length_ang": 1.523, "bond_order": 0.94, "charge": -0.08, "angle_from_the_leaving_atom": 164}]}, {"point": "saddle 4", "what": "Between the two ends of its descents, H16 moves from O5 to O1.", "unstable_mode_per_cm": "604i", "that_mode_mostly_changes": ["O1–H16", "O5–H16"], "free_energy_at_25_C_kJ_per_mol": {"ωB97M-V": 111.7, "PBE0-D3(BJ)": 98.8, "r²SCAN-D4": 87.7, "LC-ωPBE-D3(BJ)": 126.8, "ωB97M-V in C-PCM": 121.3}, "energy_without_thermal_terms_by_ωB97M-V_kJ_per_mol": 70.7, "note": "By ωB97M-V, with the thermal terms, it lies under a neighbouring minimum, and so is no barrier from that side.", "centre": "Ge2", "centre's_charge": 1.19, "centre's_neighbours": [{"atoms": "Ge2–Sn3", "group": "SnH₃, which leaves", "length_ang": 6.017, "bond_order": 0, "charge": -0.08}, {"atoms": "Ge2–O1", "group": "OH", "length_ang": 1.853, "bond_order": 0.65, "charge": -0.76, "hydrogen_bonds_accepted": 1, "angle_from_the_leaving_atom": 49}, {"atoms": "Ge2–O6", "group": "OH", "length_ang": 1.791, "bond_order": 0.8, "charge": -0.89, "hydrogen_bonds_accepted": 0, "angle_from_the_leaving_atom": 57}, {"atoms": "Ge2–H9", "group": "H", "length_ang": 1.524, "bond_order": 0.94, "charge": -0.08, "angle_from_the_leaving_atom": 120}, {"atoms": "Ge2–H10", "group": "H", "length_ang": 1.527, "bond_order": 0.92, "charge": -0.1, "angle_from_the_leaving_atom": 119}], "other_changing_bonds": [{"atoms": "O1–H16", "length_ang": 1.224, "bond_order": 0.41}, {"atoms": "O5–H16", "length_ang": 1.196, "bond_order": 0.43}]}, "intermediate 1", "saddle 2", "the products' complex"], "barrier_at_25_C_kJ_per_mol": {"ωB97M-V": 121.7, "PBE0-D3(BJ)": 111.4, "r²SCAN-D4": 104.2, "LC-ωPBE-D3(BJ)": 131.0, "ωB97M-V in C-PCM": 123.6}}, "net_reaction": {"about": "That bond's reaction with the neutral reagent, between separate molecules in the continuum with no explicit water, each at 1 mol/L but for water, which is pure. Against eight measured equilibria, ωB97M-V's net reactions are 28 kJ/mol (109%) too favourable for the four in which HF replaces a borate's OH, and 6 (47%) off on average for the rest.", "smiles": "O + [OH][GeH2][SnH3] >> [OH][GeH2][OH] + [SnH4]", "free_energy_at_25_C_kJ_per_mol": {"ωB97M-V": -8.8, "PBE0-D3(BJ)": 3.4, "r²SCAN-D4": -7.0, "LC-ωPBE-D3(BJ)": -6.7, "CCSD(T)": -2.1, "ωB97M-V in C-PCM": -11.2}, "energy_without_thermal_terms_by_ωB97M-V_kJ_per_mol": 8.8}, "other_saddles_or_held_points": {"about": "These are the structures' own B3LYP-D4 energies, with no thermal terms, above the reactants' complex. None is on the paths above.", "list": [{"between": ["intermediate 2", "an intermediate with the bond broken and a new group on the centre"], "is_a_saddle": true, "energy_kJ_per_mol": 115.8, "changing_bonds_ang": ["Ge–O 2.62", "O–H 1.23", "O–H 1.20"]}, {"between": ["the reactants' complex", "a side reaction's product"], "is_a_saddle": true, "energy_kJ_per_mol": 127.5, "changing_bonds_ang": ["O–Ge 1.93", "O–H 1.03", "Ge–O 2.36", "O–H 1.49", "O–H 1.54", "O–H 1.04"]}, {"between": ["the products' complex", "an intermediate with the bond broken and a new group on the centre"], "is_a_saddle": true, "energy_kJ_per_mol": 133.1, "changing_bonds_ang": ["Ge–O 2.25", "Sn–H 1.96", "O–H 1.30"]}]}, "starts_in_the_search": 8497, "series": ["MH₂(OH)–M′H₃, in which what changes is the elements M and M′", "GeH₂(OH)–SnH₃ with each etchant"], "structures_ang": {"the separate cluster": ["O -2.188 -0.369 0.430", "Ge -0.466 -1.012 0.365", "Sn 1.177 0.925 -0.275", "H -2.415 0.097 -0.390", "H -0.464 -2.180 -0.650", "H -0.284 -1.564 1.792", "H 0.650 1.684 -1.721", "H 2.761 0.315 -0.523", "H 1.230 2.103 0.971"], "the reactants' complex": ["O -0.473 1.874 -0.377", "Ge -1.213 1.634 1.285", "Sn -1.373 -0.920 1.840", "O -1.378 -0.060 -2.088", "O 0.582 -1.949 -1.929", "O 2.203 1.570 -0.362", "O 2.247 -1.120 0.070", "H -0.815 1.197 -1.016", "H -0.251 2.420 2.197", "H -2.591 2.336 1.256", "H -2.020 -1.796 0.516", "H -2.385 -1.166 3.205", "H 0.178 -1.560 2.211", "H -2.147 -0.462 -1.655", "H -0.676 -0.760 -2.048", "H 1.112 -2.008 -2.739", "H 1.218 -1.664 -1.223", "H 2.550 2.112 0.363", "H 1.221 1.733 -0.362", "H 2.269 -0.133 -0.026", "H 1.744 -1.278 0.885"], "saddle 1": ["O 0.182 -0.846 0.293", "Ge -0.067 0.894 0.700", "Sn -0.758 -1.758 3.627", "O -1.174 -1.630 -1.963", "O 0.385 1.668 -0.941", "O 2.867 1.605 -1.592", "O -1.036 0.892 -2.856", "H -0.016 -1.371 1.108", "H 0.987 1.425 1.663", "H -1.539 1.250 0.870", "H 0.191 -2.657 4.859", "H -1.078 -0.400 4.760", "H -2.283 -2.591 4.081", "H -0.723 -1.435 -1.105", "H -2.068 -1.918 -1.721", "H 1.378 1.640 -1.191", "H -0.192 1.374 -1.774", "H 3.390 2.262 -1.103", "H 3.273 0.750 -1.373", "H -1.145 -0.076 -2.636", "H -0.572 0.923 -3.707"], "intermediate 1": ["O -1.936 0.861 0.163", "Ge -1.459 -0.030 1.645", "Sn -0.257 -0.960 -2.399", "O -0.419 3.133 -0.276", "O 1.618 1.378 0.042", "O 0.405 -0.218 1.539", "O 1.210 -2.524 0.778", "H -1.738 0.343 -0.655", "H -1.953 -1.472 1.661", "H -1.703 0.917 2.809", "H 1.346 -0.142 -2.192", "H 0.420 -2.503 -1.729", "H 0.160 -1.462 -4.072", "H -0.535 3.767 0.448", "H 0.720 -1.159 1.257", "H 1.620 0.894 -0.813", "H 0.966 2.117 -0.092", "H 0.925 0.480 0.927", "H -1.065 2.410 -0.093", "H 0.737 -3.247 1.221", "H 0.938 -2.583 -0.169"], "saddle 2": ["O 1.088 -1.432 0.645", "Ge 1.991 -0.833 -0.788", "Sn -0.811 2.236 0.203", "O -1.240 -1.306 -2.470", "O 1.297 0.289 2.744", "O -1.642 -1.609 0.215", "O 0.789 0.208 -1.747", "H 1.162 -0.813 1.419", "H 2.300 -2.036 -1.671", "H 3.094 0.136 -0.379", "H -2.316 1.541 0.803", "H -1.368 3.871 -0.105", "H -0.052 2.525 1.776", "H -1.963 -0.812 -2.887", "H -1.528 -1.456 -1.532", "H 0.822 1.102 2.480", "H 0.820 -0.028 3.527", "H -0.675 -1.556 0.415", "H -1.998 -0.757 0.517", "H 0.204 1.076 -1.047", "H 0.026 -0.345 -2.118"], "the products' complex": ["O 1.931 -0.123 0.666", "Ge 2.293 -0.810 -0.983", "Sn -0.706 2.781 0.067", "O -1.409 -1.446 -1.735", "O 0.077 -1.394 2.189", "O -2.221 -0.900 0.815", "O 1.018 -0.262 -2.117", "H 1.826 0.843 0.649", "H 2.245 -2.321 -0.747", "H 3.594 -0.199 -1.508", "H -1.173 4.429 0.067", "H 1.003 2.686 0.164", "H -1.392 1.999 1.428", "H -1.722 -1.266 -0.811", "H -1.360 -2.412 -1.799", "H 0.768 -0.907 1.671", "H 0.104 -1.006 3.076", "H -1.409 -1.059 1.362", "H -2.368 0.057 0.876", "H -1.247 2.026 -1.367", "H 0.148 -0.714 -1.964"], "saddle 3": ["O -1.625 -0.370 -0.709", "Ge -0.592 1.140 -0.598", "Sn -2.588 2.105 1.695", "O -0.296 -2.684 -0.237", "O 0.637 0.497 -1.912", "O 3.496 -0.909 0.633", "O 1.805 -1.581 -1.252", "H -2.410 -0.269 -0.147", "H 0.436 1.193 0.529", "H -1.118 2.365 -1.343", "H -4.328 2.480 1.598", "H -2.676 1.415 3.337", "H -2.116 3.735 2.246", "H -0.856 -1.868 -0.343", "H -0.248 -2.842 0.718", "H 1.327 -0.674 -1.580", "H 0.247 0.423 -2.797", "H 4.293 -0.480 0.281", "H 3.095 -0.245 1.217", "H 1.052 -2.107 -0.805", "H 2.466 -1.325 -0.531"], "intermediate 2": ["O 1.649 0.642 1.296", "Ge 1.235 2.176 0.420", "Sn -2.364 0.122 2.225", "O 2.176 -1.333 -0.486", "O -0.099 1.742 -0.749", "O -1.876 -1.755 -1.369", "O 0.273 -0.487 -1.972", "H 2.044 -0.675 0.247", "H 0.688 3.204 1.409", "H 2.449 2.518 -0.434", "H -0.576 0.096 2.544", "H -2.124 1.196 0.778", "H -2.195 -1.351 1.173", "H 0.870 0.356 1.832", "H 2.006 -2.203 -0.092", "H -0.929 1.561 -0.239", "H 0.123 0.435 -1.543", "H -1.803 -2.719 -1.453", "H -2.015 -1.591 -0.403", "H 1.042 -0.904 -1.425", "H -0.573 -1.031 -1.760"], "saddle 4": ["O -0.780 -1.317 -1.140", "Ge 0.656 -2.418 -0.744", "Sn -1.052 2.810 1.695", "O -2.405 -0.954 0.896", "O -0.099 0.944 -1.664", "O 1.528 -1.628 0.606", "O 2.073 1.008 -0.131", "H -1.430 -1.236 -0.371", "H 0.091 -3.725 -0.202", "H 1.463 -2.414 -2.040", "H -1.188 1.038 2.063", "H -1.371 2.477 -0.068", "H 0.738 2.610 1.438", "H -2.362 -1.677 1.542", "H 1.829 -0.722 0.365", "H -0.462 -0.171 -1.431", "H -0.649 1.546 -1.090", "H -1.981 -0.187 1.349", "H 2.934 1.395 -0.356", "H 0.808 0.996 -1.241", "H 1.660 1.624 0.523"]}, "run_times": ["search by a learned potential (OrbMol-v2) plus a model of solvation, 2 runs (12 to 21 atoms): 287 to 901 s each on 16 vCPUs (AMD EPYC).", "convergence of saddles, with the descents to their ends, by B3LYP-D4 in C-PCM water, in PySCF, 12 runs (21 atoms): 344 to 1,313 s each on 8 vCPUs (AMD EPYC, Intel Xeon).", "relaxation of the lowest candidates by B3LYP-D4 in C-PCM water, in PySCF, 4 runs (21 atoms): 270 to 342 s each on 8 vCPUs (AMD EPYC).", "vibrations by B3LYP-D4 in C-PCM water, in PySCF, 8 runs (21 atoms): 389 to 721 s each on 16 vCPUs (AMD EPYC, Intel Xeon).", "def2-TZVPD single points in PySCF, in four functionals in SMD water, and in ωB97M-V also in C-PCM and a vacuum, 16 runs (3 to 21 atoms): 18 to 584 s each on 4 vCPUs (AMD EPYC, Intel Xeon).", "search by a learned potential (OrbMol-v2) plus a model of solvation, 4 runs (3 to 9 atoms): 10 to 135 s each on 4 vCPUs (AMD EPYC).", "relaxation of the lowest candidates by B3LYP-D4 in C-PCM water, in PySCF, 5 runs (3 to 12 atoms): 13 to 133 s each on 4 vCPUs (AMD EPYC).", "vibrations by B3LYP-D4 in C-PCM water, in PySCF, 5 runs (3 to 12 atoms): 7 to 235 s each on 4 vCPUs (AMD EPYC, Intel Xeon)."]}